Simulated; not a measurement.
{"formula": "VAl28", "space_group": "I-43m", "property": "orbital make-up of the electronic states", "method": {"name": "r²SCAN, with Löwdin's projections of the states", "program": "our DFT code", "known_error": "In our tests on 61 crystals, our DFT code and VASP agreed within 0.05 eV on a centre and 1 point on a share nine times in ten, but another choice of orbitals often changes a share by 10 to 60% of itself, and typically moves a centre by 0.1 eV, or by 0.3 for an early metal's d and 0.7 for a metal's p."}, "notes": ["Our DFT code projects the states on free atoms' orbitals, made orthogonal by Löwdin's method, and our own script averages over energy, so counts and shares are approximate.", "A shell's centre is the mean energy of the middle 80% of its filled states, over all its element's atoms, and its marks are the means around their 10% and 90% points. Its count includes its share of the bonds, so a formally empty shell has one too.", "Energies are from the Fermi level, and states are counted down to −17 eV. A shell may have gaps between its marks, so its centre is a mean and needn't be a level. Weight in a distant band can pull a mark far out, and the centre too.", "Densities of states are of both spins, and are converged to about 5%, except beside narrow peaks and in dips. Those at the Fermi level are averaged over about 0.1 eV, so beside a steep edge they take in its tail.", "The rest of the states lies in shells that aren't named, such as most elements' outer s, or in no orbital, as between the atoms. Most metals' empty p shells aren't projected on, so their neighbours' counts and shares take in part of that weight.", "The remaining notes are on the crystal's structure and ground state.", "r²SCAN can give a metal moments that are too large, or that the real one lacks, and can choose the wrong order."], "values": {"filled_shells": {"V 3d": {"electrons_per_atom": 3.9, "centre_eV": -1.43, "lower_mark_eV": -3.9, "upper_mark_eV": -0.3}, "Al 3p": {"electrons_per_atom": 2.1, "centre_eV": -4.41, "lower_mark_eV": -8.9, "upper_mark_eV": -0.8}}, "states_at_the_fermi_level_per_eV_per_atom": 0.44, "mean_states_per_eV_per_atom_in_ranges_from_the_fermi_level": {"−1.5 to 0 eV": 0.42, "−0.3 to 0 eV": 0.41, "0 to 0.3 eV": 0.41, "0 to 1.5 eV": 0.42}, "shares_at_the_fermi_level_percent": {"Al 3p": 58, "V 3d": 11, "the rest": 31}, "states_at_the_fermi_level_per_eV_per_atom_of_its_element": {"V 3d": 1.39, "Al 3p": 0.27}}, "structure": {"cell": {"a": 9.804}, "sites": [["V", "2a", 0, 0, 0], ["Al", "8c", 0.169, 0.169, 0.169], ["Al", "24g", 0.0931, 0.0931, 0.7165], ["Al", "24g", 0.1389, 0.1389, 0.4502]], "relaxed_in": "r²SCAN", "starting_structure": "a calculated one from the Open Quantum Materials Database"}, "ground_state": {"method": "r²SCAN", "program": "our DFT code", "energy_above_hull_meV_per_atom": 103, "magnetic_order": "antiferromagnetic"}, "notes_on_the_results": {"notes": ["Within 1.5 eV of the Fermi level the density of states, per eV and atom and averaged over about 0.1 eV, is highest (0.47) at −0.40 eV. Within 1.5 eV of the Fermi level it is lowest (0.29) at the lower end of that range."]}, "run_times": {"this_property": ["Our DFT code, r²SCAN single point with density of states (58 atoms, 4×4×4 k-mesh, 7×7×7 k-mesh for the density of states, spin-polarised): 2.2 min on 16 vCPUs (Intel Xeon)."]}}